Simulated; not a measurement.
{"formula": "Mo2O4(P2O7)", "space_group": "Pnma", "property": "point defect", "of": {"defect": "Sb on Mo's site", "site": ["Mo", "4c", -0.0005, 0.25, 0.2231]}, "method": {"name": "r²SCAN supercell at one k-point, searched from several starting structures in PBEsol, corrected for its size, and set against HSE06's band edges", "program": "VASP 6.6.1, with our DFT code for the band edges and the permittivity, and pydefect 0.10.1 for the correction", "known_error": "Twenty-four acceptors' levels were 0.26 eV from measured ones on average, and mostly too deep; formation energies were 0.5 eV off for Schottky and Frenkel pairs, nearly all in halides, and a like calculation of neutral oxygen vacancies was 0.8 eV off."}, "notes": ["O₂ is taken as no richer than at 1000 K and 1 bar, and all else is at 0 K.", "This Sb has no valence electron left to give once the defect's charge is −1, so at +1 the further holes are on the host's atoms. Only the nearest neighbours are listed, so longer bonds may be left out. In such a compound of Mo, HSE06's gap may be too wide as well as too narrow, and the levels' depths err with it. The edges' error also passes into the formation energies of charged states, and of those with a shallow or localised carrier.", "The remaining notes are on the crystal's structure and ground state.", "A real form can lie above another if it is made at high pressure or temperature. DFT can also misrank two forms, as r²SCAN puts rutile above anatase, and hcp Co above bcc.", "In a wide-gap oxide of Ti, V, Nb, Ta, Mo or W, the gap in r²SCAN is typically 0 to 15% below the measured edge of absorption, by our tests."], "values": {"host_band_gap_eV": 4.22, "stable_charges": [2, 1, 0, -1], "transition_levels": [{"charges": "+2/+1", "above_valence_band_eV": 1.02, "below_conduction_band_eV": 3.19}, {"charges": "+1/0", "above_valence_band_eV": 1.76, "below_conduction_band_eV": 2.46}, {"charges": "0/-1", "above_valence_band_eV": 2.77, "below_conduction_band_eV": 1.45}], "formation_energy_with_fermi_level_at_valence_band_top_eV": {"+2": 0.38, "+1": 1.41, "0": 3.17, "-1": 5.94}, "formation_energy_with_fermi_level_in_mid_gap_eV": 3.17, "growth_for_these_energies": {"favours_the_defect": "most", "chemical_potentials_from_elements_at_0_K_eV": {"Sb": -2.92, "Mo": -5.09}, "in_equilibrium_with": ["solid Mo₃O₆(P₂O₇) (structure by analogy)", "solid SbO(PO₄) from the Materials Project", "solid Mo₂O₂(PO₄)(P₂O₇) from the Materials Project"]}, "unpaired_electrons": {"+2": 1, "+1": 0, "0": 1, "-1": 0}, "capture_of_a_carrier": {"charge_before": -1, "captures": "hole", "zero_phonon_line_eV": 2.77, "relaxation_energy_eV": 1.16, "mean_phonon_energy_meV": 73, "huang_rhys_factor": 15.9, "classical_barrier_to_nonradiative_capture_eV": 0.55, "emission_peak_if_radiative_eV": 1.61, "emission_width_at_300_K_eV": 0.73}}, "structure": {"cell": {"a": 12.681, "b": 6.315, "c": 10.621}, "sites": [["Mo", "4c", -0.0005, 0.25, 0.2231], ["Mo", "4c", 0.2498, 0.25, 0.4778], ["P", "4c", 0.0306, 0.25, 0.6883], ["P", "4c", 0.3436, 0.25, 0.9861], ["O", "4c", 0.046, 0.25, 0.0758], ["O", "4c", 0.107, 0.25, 0.5806], ["O", "4c", 0.112, 0.25, 0.3145], ["O", "4c", 0.3299, 0.25, 0.6019], ["O", "4c", 0.3363, 0.25, 0.3516], ["O", "4c", 0.4101, 0.25, 0.1006], ["O", "4c", 0.414, 0.25, 0.8633], ["O", "8d", 0.037, 0.0547, 0.7719], ["O", "8d", 0.2265, 0.5558, 0.4703]], "relaxed_in": "r²SCAN", "starting_structure": "a measured one from the Crystallography Open Database"}, "ground_state": {"method": "r²SCAN", "program": "our DFT code", "energy_above_hull_meV_per_atom": 17, "magnetic_order": "none"}, "notes_on_the_results": {"notes": ["Charges from +3 to −1 were calculated, in a supercell of 120 atoms whose images lie 12.4 Å apart. There, at one mean-value k-point, away from Γ, VASP relaxed 16 defect structures with PBEsol, and then, with r²SCAN, the best at each charge that the defect held. A relaxation stops, often at its first step in the second functional, once it is predicted to gain under 4 meV more in the first or 8 meV in the second, and that gain is counted. One that runs out of steps may have up to 50 meV left. The size correction (after Kumagai and Oba) uses a static permittivity of 5.9 to 10.5 by axis. Of two sites it is on the one that is lowest at a charge of −1, by 0.03 eV in PBEsol. Its other charges were started only there, and on another site its levels may differ.", "Aligned by the mean electrostatic potential, HSE06's valence-band top lies 0.76 eV below r²SCAN's, and its conduction-band bottom 0.35 eV above r²SCAN's, whose gap is 3.10 eV with the supercell's settings. Unless it is said below, a deep level stays put while those edges move, so its depth changes by that edge's shift.", "At a charge of −1, it has 5 O at 1.81 to 2.12 Å, where Mo had 5 O at 1.67 to 2.19 Å. At a charge of 0, with one unpaired electron and 86% of the atoms' spin on one O, it has 6 O at 1.89 to 2.06 Å, where Mo had 6 O at 1.67 to 2.22 Å. At a charge of +1, it has 6 O at 1.94 to 1.97 Å, where Mo had 4 O at 1.67 to 1.98 Å, and lies 0.4 Å off the site, and one O atom has moved 1.4 Å off its site, and two O have formed a bond of 1.58 Å. At a charge of +2, with one unpaired electron and 97% of the atoms' spin on two O, it has 6 O at 1.88 to 2.09 Å, where Mo had 4 O at 1.67 to 1.98 Å, and lies 0.6 Å off the site, and one O atom has moved 1.3 Å off its site, and two O have formed a bond of 1.39 Å.", "At a charge of −1 the defect can capture a hole from the valence-band top, which frees 2.77 eV. The atoms then move, by 3.0 amu^½ Å in mass-weighted distance, and give 1.16 eV to phonons, so the emission peaks at 1.61 eV. Of that relaxation, 0.29 eV is the correction for the cell's size, mostly for the ions' polarisation beyond it. The motion and its forces are only those within the cell. By the forces that set off that motion, the phonons' mean energy is 73 meV, and so the Huang–Rhys factor is 16. That makes the band 0.69 eV wide at half its height in the cold, and 0.73 eV at 300 K. The two states' parabolas cross 0.55 eV up, which is the classical barrier to capture without light. Any error in HSE06's gap passes into these energies. Stiff modes rule the phonons' mean energy, so the Huang–Rhys factor is a lower bound. The hole is taken from its band's edge, though by this method it first traps itself in this crystal, by 0.82 eV, which would lower the zero-phonon line by as much. In our tests in GaN, this method's emission peaks were 0.15 to 0.9 eV too low.", "The remaining notes are on the crystal's structure and ground state.", "The crystal lies 17 meV per atom above another structure of this formula, one built by analogy with a form of W₂P₂O₁₁, in space group Pnma too but with its atoms arranged differently."]}, "run_times": {"this_property": ["Our DFT code, r²SCAN single point (60 atoms, 12 k-points): 30 s on 4 vCPUs (AMD EPYC).", "Our DFT code, HSE06 single point with band energies (60 atoms, 12 k-points, bands at 2 k-points): 5.6 min on 32 vCPUs (AMD EPYC).", "Our DFT code, r²SCAN single point with band energies (60 atoms, 45 k-points, bands at 4 k-points): 19 s on 16 vCPUs (AMD EPYC).", "Our DFT code, r²SCAN DFPT Γ-point phonons, permittivity and Born charges with their ground state (60 atoms, 12 k-points, further k-points of its own for the field's response): 3.7 min on 16 vCPUs (AMD EPYC).", "pydefect, finite-size charge corrections, 17 runs: 2 to 4 s each on 4 vCPUs (AMD EPYC), summing to 52 s.", "Its runs, timed or not, include those on the perfect crystal, and any on an element, but not those behind its hull of competing phases."]}}